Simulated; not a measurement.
{"formula": "TiNbF6", "space_group": "I4/mmm", "property": "relaxed structure and formation energy", "method": {"name": "r²SCAN+U (U = 1.4 eV on Ti)", "program": "dft", "known_error": "On oxides and halides with a U in our tests, it missed measured formation enthalpies by 0.03 eV per atom and volumes by 1% on average. Its competing phases and elements may have used any of our builds. Put on one zero, their energies agreed within 0.13 meV per atom in nine of ten, but about one magnetic run in fifty ended in another state."}, "notes": ["A learned potential took the relaxation's first steps, and DFT finished it. No distortion of lower symmetry was looked for, except any that an order of spins or orbitals brings, so the crystal may be unstable against one.", "The hull is built from a list of measured and predicted phases of these elements, in the same method. Most of those were relaxed by a learned potential and then loosely by DFT, which in a few left the potential's cell as it was.", "The energies of the metals with a U, and of O₂, F₂ and Cl₂, each have a shift that is fitted to measured formation enthalpies.", "In our tests on fluorides of Cr and Co, the method favoured the metal's higher valence by about 0.2 eV per metal atom, which bears on the energy above the hull.", "A label such as F1 counts that element's sites, in the structure's order.", "The formation energy is relative to Ti's fitted energy, bcc Nb and F₂'s fitted energy.", "Our list of phases has no other structure of this formula, so none was compared.", "r²SCAN+U can choose the wrong magnetic order, or give one to a crystal that really has none.", "With a U, an order of the d orbitals can distort a crystal far more than it really does."], "caution": "Some of these results are doubtful; see the notes after them.", "values": {"formation_energy_eV_per_atom": -3.337, "energy_above_hull_meV_per_atom": 70, "band_gap_eV": 0.8, "gap_is_direct": false, "least_direct_gap_eV": 0.87, "density_g_per_cm3": 3.19, "volume_Å3_per_atom": 16.59, "magnetic_order": "ferromagnetic", "kind_of_order_is_decided_in_this_method": true, "net_moment_μB_per_formula_unit": 3.0, "dimensions_of_bonding": 3, "is_polar": false, "nearest_neighbours_Å": {"Ti–F": 1.93, "Nb–F": 2.03}, "neighbours": {"Ti": "6 F (2 at 1.93 and 4 at 2.02 Å) [TiF₆ octahedron]", "Nb": "6 F (4 at 2.03 and 2 at 2.12 Å) [NbF₆ octahedron]", "F1": "1 Ti at 1.93 Å and 1 Nb at 2.12 Å (Ti–F–Nb 180°)", "F2": "1 Ti at 2.02 Å and 1 Nb at 2.03 Å (Ti–F–Nb 180°)"}, "lowest_mixture_of_other_formulas": [{"formula": "TiF3", "space_group": "C2/c", "share_of_atoms": 0.5, "formation_energy_eV_per_atom": -3.682, "structure_is_from": "the Materials Project"}, {"formula": "Nb2F5", "space_group": "Im-3m", "share_of_atoms": 0.35, "formation_energy_eV_per_atom": -3.037, "structure_is_from": "the Materials Project"}, {"formula": "NbF5", "space_group": "C2/m", "share_of_atoms": 0.15, "formation_energy_eV_per_atom": -3.356, "structure_is_from": "the Materials Project"}], "energy_above_that_mixture_meV_per_atom": 70}, "structure": {"cell": {"a": 5.728, "c": 8.09}, "sites": [["Ti", "2a", 0, 0, 0], ["Nb", "2b", 0, 0, 0.5], ["F", "4e", 0, 0, 0.2381], ["F", "8h", 0.2489, 0.2489, 0]], "relaxed_in": "r²SCAN+U (U = 1.4 eV on Ti)", "before_relaxation": {"source": "a calculated one from the Open Quantum Materials Database", "space_group": "Fm-3m", "cell": {"a": 7.974}, "sites": [["Ti", "4a", 0, 0, 0], ["Nb", "4b", 0.5, 0.5, 0.5], ["F", "24e", 0.2447, 0, 0]]}}, "notes_on_the_results": {"notes": ["The crystal's structure is within 0.1 Å of space group Fm-3m.", "The crystal's relaxation began in space group Fm-3m with 8 atoms in the primitive cell, and didn't keep that symmetry.", "Through its 6 F, Ti shares corners with 6 Nb. Through its 6 F, Nb shares corners with 6 Ti.", "Occupations of the d shells' natural orbitals, out of 1 for each spin, with U = 1.4 eV on Ti: Ti, majority 0.96, 0.19 × 2, 0.18, 0.14 and minority 0.16, 0.14, 0.08 × 2, 0.05.", "The electrons with a U may settle in several states, and this is the lowest that a search found in this cell. The orbitals with a U have less symmetry than the starting structure, and the atoms were free to follow.", "The band gap is indirect, from the zone-boundary point k = (0.5, 0.5, 0) to the zone-boundary point k = (0.5, 0, 0.5). Both edges of the gap belong to the majority spin. The least direct gap within one spin lies at a point near k = (0.6, 0.3, 0.03). Here k is in the reciprocal axes of the conventional cell.", "The crystal has moments on Nb, which has no U, and in our tests on such compounds the gap in r²SCAN+U was typically a third of HSE06's."]}, "run_times": {"relaxation_and_ground_state": ["The learned potential PET-MAD, first guess at the structure, which DFT may not use (8 atoms): 12 s on 4 vCPUs (AMD EPYC).", "r²SCAN+U single point, 2 runs (8 atoms, spin-polarised): 11 s (4×4×4 k-mesh) and 20 s (75 k-points) on 4 vCPUs (AMD EPYC).", "r²SCAN+U search for the lowest filling of the orbitals, 3 runs (8 atoms, spin-polarised, light settings): from 4 s to 89 s (both of those: 16 k-points) on 4 vCPUs (AMD EPYC), summing to 2.7 min.", "r²SCAN+U single point, 21 runs: from 6 s (8 atoms, 4×4×4 k-mesh, spin-polarised) to 22 s (32 atoms, 3×3×3 k-mesh, spin-polarised, light settings) on 4 vCPUs (AMD EPYC), summing to 3.9 min.", "r²SCAN+U single point, 2 runs (spin-polarised, light settings): 7 s (16 atoms, 64 k-points) and 11 s (32 atoms, 32 k-points) on 16 vCPUs (AMD EPYC).", "r²SCAN+U relaxation, 3 runs (8 atoms, 5×5×5 k-mesh, spin-polarised): from 14 s (5 steps) to 20 s (7 steps) on 4 vCPUs (AMD EPYC), summing to 50 s.", "r²SCAN+U relaxation, 4 runs (spin-polarised, 5 steps): from 12 s (8 atoms, 7×7×7 k-mesh) to 34 s (32 atoms, 96 k-points) on 16 vCPUs (AMD EPYC), summing to 88 s.", "r²SCAN+U single point with band energies (8 atoms, 384 k-points, bands at 107 k-points, spin-polarised): 9 s on 16 vCPUs (AMD EPYC).", "r²SCAN+U single point with band energies (8 atoms, 384 k-points, bands at 36 k-points, spin-polarised): 15 s on 4 vCPUs (AMD EPYC).", "Together these used 64 vCPU-minutes."]}}